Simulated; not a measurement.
{"formula": "C14H28Al4B2Br14N4", "space_group": "P-1", "property": "Bader charges", "method": {"name": "r²SCAN+rVV10, with Bader's analysis of the density", "program": "our DFT code", "known_error": "In our tests on over 100 crystals, our DFT code's and VASP's mean charges of an element differed by 0.01 e in the median, and by about 0.3 e at most, in perchlorates, where our DFT code's match a calculation with all the electrons."}, "notes": ["Sites are numbered by element in the order of the structure's list, and are given only where an element's atoms differ by 0.05 e or more.", "A Bader charge is not an oxidation state: in a salt it's usually smaller, and in an alloy it also counts how the atoms share the space.", "Our own script averages the atoms' charges, and gives any maximum of the density on a bond between two like atoms of a non-metal or metalloid to those atoms.", "The remaining notes are on the crystal's structure and ground state.", "In a crystal of molecules, the gap in r²SCAN+rVV10 was typically 35 to 45% narrower than by G₀W₀ in our tests."], "values": {"mean_charges_e": {"N": -1.32, "H": -0.03, "Al": 2.36, "B": 1.94, "C": 0.28, "Br": -0.79}, "charges_of_unlike_sites_e": {"H1": 0.04, "H2": -0.59, "H3": 0.06, "H4": 0.07, "H5": -0.64, "H6": 0.06, "H7": 0.08, "H8": 0.08, "H9": 0.09, "H10": 0.06, "H11": 0.06, "H12": 0.08, "H13": 0.07, "H14": 0.06, "C1": 0.01, "C2": 0.45, "C3": 0.44, "C4": 0.3, "C5": 0.44, "C6": 0.31, "C7": 0.0}, "mean_basin_volumes_Å3": {"N": 11.3, "H": 6.8, "Al": 5.4, "B": 3.0, "C": 9.5, "Br": 42.1}}, "structure": {"cell": {"a": 9.431, "b": 9.327, "c": 11.432, "alpha": 97.22, "beta": 92.41, "gamma": 93.23}, "sites": [["N", "2i", 0.0004, 0.3667, 0.2156], ["N", "2i", 0.152, 0.2916, 0.3373], ["H", "2i", 0.06, 0.2977, 0.9719], ["H", "2i", 0.0663, 0.4032, 0.6127], ["H", "2i", 0.0721, 0.8294, 0.9928], ["H", "2i", 0.0816, 0.4361, 0.8131], ["H", "2i", 0.0919, 0.5583, 0.5034], ["H", "2i", 0.1066, 0.1239, 0.9955], ["H", "2i", 0.1208, 0.5822, 0.9279], ["H", "2i", 0.1734, 0.2029, 0.4962], ["H", "2i", 0.2117, 0.5766, 0.7956], ["H", "2i", 0.2549, 0.0166, 0.2682], ["H", "2i", 0.2591, 0.0471, 0.1191], ["H", "2i", 0.2648, 0.3756, 0.4952], ["H", "2i", 0.3313, 0.2204, 0.4178], ["H", "2i", 0.3795, 0.1469, 0.2244], ["Al", "2i", 0.2626, 0.9811, 0.7092], ["Al", "2i", 0.4777, 0.6506, 0.2055], ["B", "2i", 0.0058, 0.4976, 0.5765], ["C", "2i", 0.0387, 0.2104, 0.0253], ["C", "2i", 0.0502, 0.3869, 0.3297], ["C", "2i", 0.0694, 0.2593, 0.1522], ["C", "2i", 0.1103, 0.5516, 0.833], ["C", "2i", 0.1664, 0.212, 0.2296], ["C", "2i", 0.2348, 0.2715, 0.4436], ["C", "2i", 0.2704, 0.0997, 0.2099], ["Br", "2i", 0.0635, 0.1089, 0.7148], ["Br", "2i", 0.2388, 0.6647, 0.1716], ["Br", "2i", 0.2487, 0.8093, 0.5464], ["Br", "2i", 0.3304, 0.8966, 0.8796], ["Br", "2i", 0.3833, 0.3261, 0.9492], ["Br", "2i", 0.4619, 0.1305, 0.6531], ["Br", "2i", 0.4744, 0.532, 0.6862]], "relaxed_in": "r²SCAN+rVV10", "starting_structure": "a measured one from the Crystallography Open Database"}, "ground_state": {"method": "r²SCAN+rVV10", "program": "our DFT code", "energy_above_hull_meV_per_atom": 139, "magnetic_order": "none"}, "run_times": {"this_property": ["Our DFT code, r²SCAN+rVV10 single point with Bader charges (66 atoms, 40 k-points): 54 s on 16 vCPUs (AMD EPYC)."]}}